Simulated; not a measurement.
{"formula": "CaZnSi2O6", "space_group": "C2/c", "property": "vacancy", "of": {"defect": "Si vacancy", "charge": 0}, "method": {"name": "r²SCAN supercell, relaxed in a fixed cell", "program": "dft", "known_error": "In 25 pure metals the vacancy's energy was 0.3 eV from the measured one on average and up to 1.1 eV off, and five vacancies other than O's in compounds with a gap were 0.2 to 1.1 eV too low; no alloy or metallic compound was checked, and of magnetic compounds only two oxides, whose O vacancies were 0.3 and 0.9 eV too high."}, "notes": ["It is in a supercell of 120 atoms that repeats every 10.4 Å.", "In the compound the chemical potential of Si is at most its element's, and wherever it is lower, the vacancy costs less by as much.", "Only the neutral defect was calculated, though in a crystal with a gap a charged one may cost less.", "The remaining notes are on the crystal's structure and ground state.", "The gap in r²SCAN is typically 20 to 30% too narrow, by our tests."], "caution": "Some of these results are doubtful; see the notes after them.", "values": {"formation_energy_with_its_atom_put_in_its_element_eV": 11.38, "the_same_with_no_atom_moved_eV": 15.41, "element_as": "Si (space group Fd-3m)", "change_of_net_moment_muB": 2.0}, "structure": {"cell": {"a": 9.815, "b": 8.95, "c": 5.256, "beta": 105.93}, "sites": [["Ca", "4e", 0, 0.2009, 0.25], ["Zn", "4e", 0, 0.5943, 0.25], ["Si", "8f", 0.2136, 0.0927, 0.7699], ["O", "8f", 0.1164, 0.4111, 0.1439], ["O", "8f", 0.1396, 0.2492, 0.6775], ["O", "8f", 0.1499, 0.0186, 0.005]], "relaxed_in": "r²SCAN", "starting_structure": "a measured one from the Crystallography Open Database"}, "ground_state": {"method": "r²SCAN", "program": "dft", "energy_above_hull_meV_per_atom": 10, "magnetic_order": "none"}, "notes_on_the_results": {"notes": ["Those differ slightly, which adds to the error of any difference between the runs, and can by itself fail a check.", "Relaxing moves the nearest atoms: 4 O by between 0.88 Å inwards and 0.32 Å outwards. That counts only the distance from the site, and the whole move is up to 1.30 Å. The distances that shorten by 0.4 Å or more, to under 3.6 Å, are 1 O–O from 2.73 to 1.23 Å, 1 Ca–O from 2.74 to 2.31 Å, 1 O–Zn from 4.20 to 3.14 Å, 1 O–Zn from 4.62 to 3.54 Å, 1 O–Si from 3.92 to 3.51 Å, 1 O–Si from 4.28 to 3.54 Å and 1 more, which may include new bonds.", "The crystal's gap in r²SCAN is 4.98 eV, and the vacancy leaves 2.0 empty states in it, about 1.7 eV above the valence band. Its filled levels lie up to about 0.2 eV above the valence band.", "Many real oxides, nitrides and halides trap a hole on one or two anions beside a cation's vacancy, and a functional without exact exchange tends to spread it. So such a vacancy's empty levels may lie much deeper in the gap, and nothing here shows that it is a shallow acceptor.", "A learned potential (PET-OMat) gave DFT its first guess. It also pushed the atoms around this vacancy to look for other minima, and the lowest that it reached in that way led DFT to the form that counts. Such a search can miss a still lower one. Ten further starting structures for DFT had a new bond or two between the vacancy's anions, or one anion moved into the empty site. Those gave no clearly lower form. Also relaxed: the same site from a starting structure with bonded anions, 0.08 eV higher (its largest move is O's 0.93 Å and its shortest new contact is O–O at 1.21 Å); the same site from a starting structure with bonded anions, 0.74 eV higher (its largest move is O's 1.56 Å, its shortest new contact is O–O at 1.35 Å and its highest filled level lies about 1.0 eV above the valence band); the same site from a starting structure with bonded anions, 0.92 eV higher (its largest move is O's 1.37 Å, its shortest new contact is O–O at 1.30 Å and its highest filled level lies about 1.0 eV above the valence band); the same site from a starting structure with an anion in the empty site, 1.38 eV higher; the same site from a starting structure with bonded anions, 2.17 eV higher; the same site from a starting structure with bonded anions, 2.65 eV higher; the same site from a starting structure with bonded anions, 2.96 eV higher; the same site from the undistorted crystal, 3.23 eV higher."]}, "run_times": {"this_property": ["The learned potential PET-OMat, relaxations of a supercell with a vacancy (119 atoms, 1 defect position): 3.2 min on 16 vCPUs (AMD EPYC).", "r²SCAN relaxation in a fixed cell, 18 runs (4 k-points): from 30 s (120 atoms, 5 steps) to 1.9 min (119 atoms, spin-polarised, 7 steps) on 16 vCPUs (AMD EPYC), summing to 23 min.", "r²SCAN single point, 21 runs (119 atoms, spin-polarised): from 31 s (4 k-points) to 81 s (12 k-points) on 16 vCPUs (AMD EPYC), summing to 15 min.", "r²SCAN single point, 2 runs (20 atoms): 9 s (24 k-points) and 24 s (72 k-points) on 4 vCPUs (AMD EPYC).", "r²SCAN single point, 6 runs (119 atoms, 4 k-points, spin-polarised): 2.6 to 5.3 min each on 16 vCPUs (AMD EPYC), summing to 26 min.", "Together these used 18 vCPU-hours.", "Its runs, timed or not, include those on the perfect crystal, but not any shared ones behind its element's energy."]}}